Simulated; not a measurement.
{"formula": "LiI", "space_group": "Fm-3m", "property": "the optical frequencies, with the atoms that move in each", "method": {"name": "lattice dynamics at Γ, starting from the crystal as relaxed in optB88-vdW", "program": "VASP 6.6.1", "run_in": "optB88-vdW", "as_run": ["VASP calculated the vibrations at Γ from displacements in optB88-vdW, for the relaxed crystal."], "in_general": "The harmonic frequencies at the zone centre of the primitive cell are calculated in the ground state's own method and magnetic order, for a metal or an insulator. They leave out the longitudinal shift, anharmonicity and the rest of the zone, so they can't show that a crystal is stable. Against 15 or more crystals' measurements, r²SCAN's and HSE06's highest frequency was typically 2 or 3% off, more if soft. Our DFT code gives the force constants, or VASP the forces on displaced atoms, from which our own scripts take them. The scripts impose the crystal's symmetry and the acoustic sum rule, and find the modes."}, "notes": ["VASP calculated the vibrations at Γ from displacements in optB88-vdW, for the relaxed crystal."], "values": {"lowest_optical_vibration_at_Γ_in_cm⁻¹": 136, "highest_vibration_at_Γ_without_the_longitudinal_shift_in_cm⁻¹": 136}, "structure": {"cell": {"a": 5.985}, "sites": [["Li", "4a", 0, 0, 0], ["I", "4b", 0.5, 0.5, 0.5]], "relaxed_in": "optB88-vdW", "starting_structure": "a measured one from the Crystallography Open Database"}, "notes_on_the_results": {"notes": ["Optical vibrations at Γ in cm⁻¹: 136 (×3). Its kinetic energy is 95% Li. In a polar crystal these are the transverse frequencies.", "Each element's frequency in cm⁻¹, if one of its atoms moved in every primitive cell, all in step, with the other atoms held, as a root mean square over sites and directions: Li 132 and I 31. The root mean square of all the frequencies at Γ, with the three acoustic ones as zero, is 96 cm⁻¹."]}, "run_times": {"this_calculation": ["VASP, optB88-vdW forces in one displaced cell for Γ phonons, 2 runs (2 atoms, 6×6×6 k-mesh): 13 to 16 s each on 16 vCPUs (AMD EPYC)."]}}